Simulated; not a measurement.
{"step": "CH3CHCH2* → CH2CHCH2* + H*", "covered_by": "Cl*, 8 in the cell, or 5.1 a nm²", "face": "IrSi(011)", "about": "Part of a network of reactions for the thermal atomic layer deposition of IrSi on itself. The slab was cut from the crystal at rev-vdW-DF2's lattice (a = 5.556, b = 3.295, c = 6.265 Å), and is 7.4 Å thick, with its lowest 50% of atoms held and Si outermost. In rev-vdW-DF2 it had the lowest surface energy, by only 1 to 3%, of 38 endings of 9 low-index faces that aren't polar, each in its smallest cell, at chemical potentials midway between those of the film's equilibria with its two neighbouring solids. In rev-vdW-DF2's tests of this slab with Cl, CO and an adatom, a finer k-mesh than the energies' moved an energy of adsorption by up to 0.03 eV (1.6%), and more held layers by 0.07 eV (4.1%), where the percentages are of those energies' mean size.", "method": "Plane-wave PAW DFT in our DFT code. rev-vdW-DF2 made the structures and vibrations, from starts that learned potentials proposed, and r²SCAN+rVV10, optB88-vdW and RPBE are single points on those structures. optB88-vdW is close kin to rev-vdW-DF2, so their agreement shows little. RPBE has no dispersion, so it binds large fragments too weakly, to the slab and to each other. A star marks what is adsorbed. Energies are electronic, with no zero-point energy unless they say so. PET-MAD ran with D3 dispersion. The slab is Ir48Si48, with its lowest 48 atoms held, in a cell of 1.57 nm² by 25 Å, with a dipole correction. Its k-mesh is 2×2 shifted for structures and 2×2 shifted for energies, which are extrapolated from a Gaussian smearing of 0.2 eV. Each energy had a search for lower electronic states. rev-vdW-DF2's also tested for a magnet, and the other methods have spin only where it found one. In a bond or a structure the slab's atoms are marked (s) and the layer's (l), and z is from the slab's highest atom under the layer alone. Atoms count as bonded within 1.22 times the sum of their covalent radii plus 0.1 Å, and hollows of different stacking aren't told apart. Wavenumbers are with the slab held still, so by the reduced mass the stretch of a bond to one of its atoms is too low, by up to about half where that atom is much the lighter. The layer is held still too, so the stretch of a heavy atom's bond to one of its light atoms can be several times too low. The layer's copies are spectators, and whatever the equation names is added to them. Every structure has that same count, which stay whole on the slab but are arranged anew, and its energy is taken against the layer alone, as its own search arranged it, which needn't be the lowest way. What is added can squeeze the spectators into the rest of a small cell, which can cost more than on a wide face at this coverage. Only a metal atom that is added, bare or in a complex, may bond to spectators, and not if one of its ligands is their like. Any other bond to one counts as another species, and so as another step. Whether such a layer would form, or last at a process's temperature, isn't tested here. Each reactant and product is at its lowest found, in a cell of its own with the whole layer.", "the_layer_alone_in_rev-vdW-DF2": {"copies_by_their_bonds": {"Cl to 1 Si": 8}}, "search": "The learned potential PET-MAD began 18 scans and 40 guesses with the bonds half made, tried tops in 64 further arrangements of the spectators, and refined the lowest. DFT tried 3 of its lowest paths, and a lower one may exist. Moves between sites, of the spectators too, are taken to be faster than the step.", "known_errors": ["Against 15 barriers of small molecules on Ru, Rh, Ir and NiAl, derived from measurements (three are those of functionals that match molecular beams, one of them RPBE), the mean absolute error was 0.41 eV (46% of the mean size) in rev-vdW-DF2, 0.50 (55%) in r²SCAN+rVV10, 0.35 (39%) in optB88-vdW and 0.16 (18%) in RPBE. On average rev-vdW-DF2 put the 7 from the gas 0.56 eV (77%) too low, the 5 splittings on the surface 0.29 eV (31%) too low and the 3 recombinations 0.28 eV (22%) too high. In rev-vdW-DF2, 29 differences between them of over 0.2 eV (0.87 on average) were 58% off, and 86% had the right sign. So rev-vdW-DF2 missed our pass mark (0.2 eV and 25%, with differences under 50% off and 85% right in sign). RPBE met it. Trends between faces are barely tested. No measured case had a halogen, a precursor or a large ligand, or was on Mo or a silicide.", "That check is of clean faces. Among spectators only two values were checked, water's binding among O on Ru and CO's barrier to burning among O on Rh (with 0.44 of a layer, against the measured 0.5), and the mean absolute error was 0.18 eV (20% of the mean size) in rev-vdW-DF2, 0.33 (37%) in r²SCAN+rVV10, 0.18 (21%) in optB88-vdW and 0.27 (30%) in RPBE. These are too few for a pass.", "A lower arrangement may exist. A fragment that is no step's reactant has seldom had such a start.", "Of 161 random states and tops on covered faces, a search twice as long from another seed found one lower by over 0.1 eV for 29 (18%), by 1.12 eV at most, and only a higher one for 25. It found one for 1 of the 2 that had none.", "In 14 random cases with no spin in the narrower cells, VASP's r²SCAN+rVV10 gave the saddles' heights over their two ends within 0.008 eV of this program's on average (1.0% of their mean size), and 0.04 eV at worst."], "outcome": "The top is a saddle that was converged on DFT's forces, with a negative curvature along its mode. DFT relaxations from its two sides gave the structures before and after it. Those could stop at 0.05 eV/Å, so either may be a shelf and no true minimum.", "top_above_the_reactants_eV": {"covered": {"rev-vdW-DF2": 0.48, "r²SCAN+rVV10": 0.5, "optB88-vdW": 0.48, "RPBE": 0.55, "range": "0.07 eV, 14% of their mean size (0.02 eV without RPBE)"}, "clean": {"rev-vdW-DF2": 0.67, "r²SCAN+rVV10": 0.77, "optB88-vdW": 0.65, "RPBE": 0.56}}, "top_above_the_free_molecule_eV": {"covered": {"rev-vdW-DF2": -0.08, "r²SCAN+rVV10": -0.21, "optB88-vdW": -0.03, "RPBE": 1.38, "range": "1.59 eV, 374% of their mean size (0.18 eV without RPBE)", "signs": "differ, but only by RPBE's"}, "clean": {"rev-vdW-DF2": -0.49, "r²SCAN+rVV10": -0.67, "optB88-vdW": -0.45, "RPBE": 0.32}}, "top_above_the_products_eV": {"covered": {"rev-vdW-DF2": 0.62, "r²SCAN+rVV10": 0.78, "optB88-vdW": 0.5, "RPBE": 0.5, "range": "0.28 eV, 47% of their mean size (0.28 eV without RPBE)"}, "clean": {"rev-vdW-DF2": 0.84, "r²SCAN+rVV10": 1.12, "optB88-vdW": 0.71, "RPBE": 0.66}}, "reaction_energy_eV": {"covered": {"rev-vdW-DF2": -0.14, "r²SCAN+rVV10": -0.28, "optB88-vdW": -0.03, "RPBE": 0.05, "range": "0.33 eV, 264% of their mean size (0.25 eV without RPBE)", "signs": "differ, but only by RPBE's"}, "clean": {"rev-vdW-DF2": -0.17, "r²SCAN+rVV10": -0.35, "optB88-vdW": -0.06, "RPBE": -0.1}}, "rise_of_the_top_from_the_clean_face_eV": {"rev-vdW-DF2": 0.4, "r²SCAN+rVV10": 0.46, "optB88-vdW": 0.41, "RPBE": 1.06, "range": "0.66 eV, 113% of their mean size (0.06 eV without RPBE)", "signs": "agree"}, "rates": {"about": "By transition-state theory, at kT/h over the highest in free energy of the top and the two sides, with no tunnelling, diffusion or count of equivalent paths. Where two fragments meet, a constant is per site, and is to be multiplied by both coverages. The adsorbate's atoms vibrate harmonically on a rigid slab, with imaginary modes and those under 50 cm⁻¹ raised to that, which understates the entropy of what is loosely bound. They leave out the layer's own vibrations and the entropy of its arrangements.", "°C": [200, 300, 400], "forward": {"rev-vdW-DF2_zero_point_change_to_the_top_eV": -0.17, "rev-vdW-DF2_prefactor_over_the_top_at_300_°C_per_s": "6.8e+12", "log10_rate_constant_per_s": {"rev-vdW-DF2": [9.4, 10.1, 10.5], "r²SCAN+rVV10": [9.2, 9.9, 10.4], "optB88-vdW": [9.5, 10.1, 10.6], "RPBE": [8.7, 9.5, 10.0], "range": [0.8, 0.6, 0.6], "range_without_RPBE": [0.3, 0.2, 0.2]}}, "backward": {"rev-vdW-DF2_zero_point_change_to_the_top_eV": -0.12, "rev-vdW-DF2_prefactor_over_the_top_at_300_°C_per_s": "3.5e+13", "log10_rate_constant_per_s": {"rev-vdW-DF2": [8.1, 9.1, 9.9], "r²SCAN+rVV10": [6.4, 7.7, 8.7], "optB88-vdW": [9.4, 10.2, 10.7], "RPBE": [9.4, 10.2, 10.8], "range": [3.0, 2.5, 2.1], "range_without_RPBE": [3.0, 2.5, 2.0]}}, "from_the_gas": {"about": "Of an ideal gas that is trapped at every collision, and then either leaves or takes this step, on 15 sites a nm². It assumes a free way to where the path begins, which may be a ready hole in the layer, so the real chance may be orders of magnitude lower.", "collisions_per_site_and_s_at_10_Pa": [12000.0, 11000.0, 10000.0], "log10_chance_per_collision_if_the_way_in_is_free": {"rev-vdW-DF2": [-3.3, -3.6, -3.7], "r²SCAN+rVV10": [-2.0, -2.4, -2.7], "optB88-vdW": [-3.8, -4.0, -4.1], "RPBE": [-18.9, -16.4, -14.6], "range": [16.9, 14.0, 11.9], "range_without_RPBE": [1.8, 1.6, 1.4]}}}, "in_rev-vdW-DF2": {"apart": {"CH3CHCH2*": "C to 1 Ir; C to 1 Si", "CH2CHCH2*": "C to 1 Ir (×3)", "H*": "H to 1 Ir"}, "along_the_path": {"before": {"eV_against_the_top_on_the_structures_mesh": -0.18, "parting_C6–H9_Å": 1.11, "bonded": "C to 1 Si"}, "top": {"eV_against_the_top_on_the_structures_mesh": 0.0, "parting_C6–H9_Å": 1.43, "bonded": "C to 1 Si; H to 1 Ir"}, "after": {"eV_against_the_top_on_the_structures_mesh": -0.25, "parting_C6–H9_Å": 2.59, "bonded": "C to 1 Si; H to 1 Ir"}}, "at_the_top": {"bonds_to_the_slab_Å": {"C1–Si(s)": [1.97], "H9–Ir(s)": [1.81]}, "own_bonds_Å": {"C1–H2": 1.1, "C1–H3": 1.1, "C1–C4": 1.45, "C4–H5": 1.1, "C4–C6": 1.39, "C6–H7": 1.1, "C6–H8": 1.09}, "bader_charge_e": -0.23, "bader_charges_e": {"C1": -0.56, "H2": 0.07, "H3": 0.07, "C4": -0.0, "H5": 0.06, "C6": -0.08, "H7": 0.05, "H8": 0.09, "H9": 0.08}, "work_function_eV": {"the_layer_alone": 6.01, "with_it": 5.63}, "wavenumbers_cm-1": "643i 109 142 174 257 320 432 461 586 732 794 883 936 997 1033 1083 1168 1199 1268 1371 1421 1513 2951 3008 3022 3037 3105", "to_the_nearest_spectators_Å": ["H8–Cl(l) 2.64", "H3–Cl(l) 2.75", "H2–Cl(l) 2.79"], "structure_Å": "C1 0.00 0.00 1.94; H2 0.04 1.04 2.30; H3 -0.89 -0.53 2.31; C4 1.24 -0.73 2.14; H5 2.17 -0.15 2.19; C6 1.33 -2.12 2.14; H7 0.41 -2.70 2.24; H8 2.23 -2.57 2.56; H9 1.66 -2.50 0.80; Si(s) -0.36 0.17 0.01; Ir(s) 2.02 -3.11 -0.87; Cl(l) 4.79 -2.94 2.02; Cl(l) -3.04 -2.23 2.07; Cl(l) 1.03 3.64 2.10"}}, "notes": ["In RPBE the reactant lies above the free molecule at this structure, so barriers and rates from that state mean little there."], "doubts": ["The barrier to getting through the layer from the gas has no estimate here, and may be what limits this step."], "run_times": ["a search for a fragment's layers with the learned potential PET-MAD (120 atoms): 4,595 s on 16 vCPUs (AMD EPYC).", "anneals by molecular dynamics, and relaxations with a learned potential, and not DFT (104 atoms): 105 s on one shared H100.", "relaxations with a learned potential, and not DFT (104 atoms): 1 s on one shared H100.", "rev-vdW-DF2 relaxation of a slab in our DFT code, 3 runs (104 atoms): 134 to 168 s each on 16 vCPUs (AMD EPYC, Intel Xeon).", "rev-vdW-DF2 single point on a slab in our DFT code, with a search for lower electronic states, 4 runs (104 to 113 atoms): 36 to 343 s each on 16 vCPUs (AMD EPYC).", "a search for a fragment's poses with the learned potential PET-MAD (105 atoms): 378 s on 16 vCPUs (AMD EPYC).", "a search for a step's saddles with the learned potential PET-MAD, 2 runs (105 to 113 atoms): 1,230 to 1,748 s each on 16 vCPUs (AMD EPYC).", "a search for a fragment's poses among spectators with the learned potential PET-MAD (113 atoms): 455 s on 16 vCPUs (Intel Xeon).", "rev-vdW-DF2 search for a saddle and its ends in our DFT code, with the learned potential PET-MAD choosing the steps (113 atoms): 1,185 s on 16 vCPUs (AMD EPYC).", "r²SCAN+rVV10 single point on a slab in our DFT code, with a search for lower electronic states, 2 runs (104 to 113 atoms): 176 to 192 s each on 16 vCPUs (AMD EPYC).", "optB88-vdW single point on a slab in our DFT code, with a search for lower electronic states, 2 runs (104 to 113 atoms): 38 to 114 s each on 16 vCPUs (AMD EPYC, Intel Xeon).", "RPBE single point on a slab in our DFT code, with a search for lower electronic states, 2 runs (104 to 113 atoms): 89 to 99 s each on 16 vCPUs (Intel Xeon).", "rev-vdW-DF2 force constants of an adsorbate by finite differences in our DFT code, 2 runs (113 atoms): 643 to 895 s each on 16 vCPUs (AMD EPYC, Intel Xeon)."]}